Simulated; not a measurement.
{"series": "Scattering at the faces of Rh (fcc), with a thin quenched layer of SiOCH", "what_changes": "the face", "about": "These values are gathered from the members' own records, and the series may have further members that aren't given here. A pair of members is compared in the methods that have both. The methods disagree on it if two put it in opposite orders, each by more than any stated margin, and it's otherwise too close to tell if one is within that margin. Signs are counted likewise. A percentage is null where the mean size is within the margin. Agreement between methods doesn't show that they're right.", "quantities": [{"quantity": "drift_lost", "methods_and_checks": ["Plane-wave PAW DFT in the DFT code gave the probabilities with which the face reflects each Bloch state at the Fermi level of a half-infinite crystal into each other one. Boltzmann's equation then gave what that costs a current along the face, with the crystal's own band velocities and one mean free path for all states. Nothing is fitted. Structures were relaxed in r²SCAN (with rVV10 under a sheet), in cells about 1 nm wide, but for steps and ordered layers. A learned potential first relaxed any defects and roughness, and annealed or melted any cover that was laid at random, which may have ordered. All methods share those structures. Faces and their endings were chosen by their geometry, and not by their energies. drift_lost is 0 for a face that keeps every electron's velocity along it, and 1 for a diffuse one, and it passes 1 where electrons are turned back. One minus it is the specularity that gives a thick film the same resistivity under Fuchs' boundary condition on this crystal's own Fermi surface. That isn't the one that the free-electron formula would fit, nor the share that keeps its wavevector. The added resistivity times the thickness is for one such face on a film that is much thicker than the mean free path, and doesn't depend on that path. Both are means over the current's directions in the face, unless one is named. A point defect's cross-section is the rise in drift_lost over the flat bare face's, times the area for each defect. The atoms are frozen. Left out are roughness on scales beyond the cell, any conduction by surface states or by a covering layer itself, collisions while an electron lingers at the face, and a thin film's own quantised bands. This method missed its lab check. The main method differed from 14 measured rises in resistivity of thin single-crystal films, of 6 elemental metals, by a factor of 1.8 on average (all too low), with a guessed roughness or cover and the other face diffuse. In the one magnet it was over fourfold too low. It differed from 12 measured effects of covering or roughening a face by a factor of 2.0 on average, and on differences between one metal's covers did hardly better than predicting none. Nearly all of those measurements are from one laboratory. No compound has a firm check. Earlier calculations of scattering at faces missed too. For adsorbates in eight small cells, a cutoff of 570 eV, a thicker slab and a denser self-consistent mesh each moved drift_lost by at most 1.5%, four times the summed k-points by at most 3% (but one bare face's by 7%), and a deeper and finer relaxation by at most 6%. Cells 1.5 times as wide moved it by at most 3% for four rough faces and by +13% for an oxidised one, and raised four lone adsorbates' cross-sections by 0 to 23%. A smearing of 0.2 eV can itself change a face's reflections. Quantum wave packets, in tight-binding models fitted to DFT, were run on wide unrelaxed films 4 to 10 nm thick, with a lifetime of 15 fs. Their rise over the bulk's resistivity was the following multiple of this model's for the same finite film: 1.07 to 1.4 for rough Cu(111) and Cu(100), 1.4 to 1.6 for rough Rh(111), 1.6 to 2.4 for rough Mo(100), 0.8 to 0.9 for flat Cu(111), 1.2 to 1.3 for flat Rh(111), and 1.6 to 1.9 for flat Mo(100). On flat Cu(100) they gave a rise of 2 to 4%, where this model gives under 0.5%."], "members": [{"member": "Rh(111)", "r²SCAN": 0.872, "PBEsol": 0.873, "LAK": 0.887}, {"member": "Rh(100)", "r²SCAN": 0.772, "PBEsol": 0.757, "LAK": 0.788}], "agreement": {"margin": 0.02, "all methods": {"on_each_member's_sign": {"agree": 2, "disagree": 0}, "on_each_pair's_order": {"agree": 1, "disagree": 0}}, "PBEsol against r²SCAN": {"on_each_member's_sign": {"agree": 2, "disagree": 0}, "on_each_pair's_order": {"agree": 1, "disagree": 0}, "mean_difference": -0.007, "mean_absolute_difference_as_percent_of_the_mean_size": 1.0, "mean_absolute_difference_in_changes_between_members_as_percent_of_their_mean_size": 16.0}, "LAK against r²SCAN": {"on_each_member's_sign": {"agree": 2, "disagree": 0}, "on_each_pair's_order": {"agree": 1, "disagree": 0}, "mean_difference": 0.0155, "mean_absolute_difference_as_percent_of_the_mean_size": 1.9, "mean_absolute_difference_in_changes_between_members_as_percent_of_their_mean_size": 1.0}}}, {"quantity": "one face's added resistivity times the film's thickness, in µΩ cm nm", "methods_and_checks": ["Plane-wave PAW DFT in the DFT code gave the probabilities with which the face reflects each Bloch state at the Fermi level of a half-infinite crystal into each other one. Boltzmann's equation then gave what that costs a current along the face, with the crystal's own band velocities and one mean free path for all states. Nothing is fitted. Structures were relaxed in r²SCAN (with rVV10 under a sheet), in cells about 1 nm wide, but for steps and ordered layers. A learned potential first relaxed any defects and roughness, and annealed or melted any cover that was laid at random, which may have ordered. All methods share those structures. Faces and their endings were chosen by their geometry, and not by their energies. drift_lost is 0 for a face that keeps every electron's velocity along it, and 1 for a diffuse one, and it passes 1 where electrons are turned back. One minus it is the specularity that gives a thick film the same resistivity under Fuchs' boundary condition on this crystal's own Fermi surface. That isn't the one that the free-electron formula would fit, nor the share that keeps its wavevector. The added resistivity times the thickness is for one such face on a film that is much thicker than the mean free path, and doesn't depend on that path. Both are means over the current's directions in the face, unless one is named. A point defect's cross-section is the rise in drift_lost over the flat bare face's, times the area for each defect. The atoms are frozen. Left out are roughness on scales beyond the cell, any conduction by surface states or by a covering layer itself, collisions while an electron lingers at the face, and a thin film's own quantised bands. This method missed its lab check. The main method differed from 14 measured rises in resistivity of thin single-crystal films, of 6 elemental metals, by a factor of 1.8 on average (all too low), with a guessed roughness or cover and the other face diffuse. In the one magnet it was over fourfold too low. It differed from 12 measured effects of covering or roughening a face by a factor of 2.0 on average, and on differences between one metal's covers did hardly better than predicting none. Nearly all of those measurements are from one laboratory. No compound has a firm check. Earlier calculations of scattering at faces missed too. For adsorbates in eight small cells, a cutoff of 570 eV, a thicker slab and a denser self-consistent mesh each moved drift_lost by at most 1.5%, four times the summed k-points by at most 3% (but one bare face's by 7%), and a deeper and finer relaxation by at most 6%. Cells 1.5 times as wide moved it by at most 3% for four rough faces and by +13% for an oxidised one, and raised four lone adsorbates' cross-sections by 0 to 23%. A smearing of 0.2 eV can itself change a face's reflections. Quantum wave packets, in tight-binding models fitted to DFT, were run on wide unrelaxed films 4 to 10 nm thick, with a lifetime of 15 fs. Their rise over the bulk's resistivity was the following multiple of this model's for the same finite film: 1.07 to 1.4 for rough Cu(111) and Cu(100), 1.4 to 1.6 for rough Rh(111), 1.6 to 2.4 for rough Mo(100), 0.8 to 0.9 for flat Cu(111), 1.2 to 1.3 for flat Rh(111), and 1.6 to 1.9 for flat Mo(100). On flat Cu(100) they gave a rise of 2 to 4%, where this model gives under 0.5%."], "members": [{"member": "Rh(111)", "r²SCAN": 4.52, "PBEsol": 4.56, "LAK": 4.59}, {"member": "Rh(100)", "r²SCAN": 5.14, "PBEsol": 5.08, "LAK": 5.2}], "agreement": {"margin": 0.3, "all methods": {"on_each_member's_sign": {"agree": 2, "disagree": 0}, "on_each_pair's_order": {"agree": 1, "disagree": 0}}, "PBEsol against r²SCAN": {"on_each_member's_sign": {"agree": 2, "disagree": 0}, "on_each_pair's_order": {"agree": 1, "disagree": 0}, "mean_difference": -0.01, "mean_absolute_difference_as_percent_of_the_mean_size": 1.0, "mean_absolute_difference_in_changes_between_members_as_percent_of_their_mean_size": 16.1}, "LAK against r²SCAN": {"on_each_member's_sign": {"agree": 2, "disagree": 0}, "on_each_pair's_order": {"agree": 1, "disagree": 0}, "mean_difference": 0.065, "mean_absolute_difference_as_percent_of_the_mean_size": 1.3, "mean_absolute_difference_in_changes_between_members_as_percent_of_their_mean_size": 1.6}}}]}